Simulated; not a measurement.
{"formula": "LaNiPd", "space_group": "Immm", "property": "orbital make-up of the electronic states", "method": {"name": "r²SCAN, with Löwdin's projections of the states", "program": "our DFT code", "known_error": "In our tests on 61 crystals, our DFT code and VASP agreed within 0.05 eV on a centre and 1 point on a share nine times in ten, but another choice of orbitals often changes a share by 10 to 60% of itself, and typically moves a centre by 0.1 eV, or by 0.3 for an early metal's d and 0.7 for a metal's p."}, "notes": ["Our DFT code projects the states on free atoms' orbitals, made orthogonal by Löwdin's method, and our own script averages over energy, so counts and shares are approximate.", "A shell's centre is the mean energy of the middle 80% of its filled states, over all its element's atoms, and its marks are the means around their 10% and 90% points. Its count includes its share of the bonds, so a formally empty shell has one too.", "Energies are from the Fermi level, and states are counted down to −12 eV, or −17 for La 5d. A shell may have gaps between its marks, so its centre is a mean and needn't be a level. Weight in a distant band can pull a mark far out, and the centre too.", "Densities of states are of both spins, and are converged to about 5%, except beside narrow peaks and in dips. Those at the Fermi level are averaged over about 0.1 eV, so beside a steep edge they take in its tail.", "The rest of the states lies in shells that aren't named, such as most elements' outer s, or in no orbital, as between the atoms. Most metals' empty p shells aren't projected on, so their neighbours' counts and shares take in part of that weight.", "The d shell of La is wide enough to take in part of the neighbours' states, so its weight in the filled states and at the Fermi level can be too high.", "The f shell of La is empty in the free atom, so its count is mixed in from other states, and its weight in the filled states and at the Fermi level depends much on the projection."], "caution": "The crystal's structure or ground state is in some doubt; see the notes after the results.", "structure": {"cell": {"a": 4.222, "b": 7.552, "c": 7.884}, "sites": [["La", "4i", 0, 0, 0.2511], ["Ni", "4g", 0, 0.3499, 0], ["Pd", "4h", 0, 0.322, 0.5]], "relaxed_in": "r²SCAN", "starting_structure": "a calculated one from the Alexandria database"}, "values": {"filled_shells": {"La 5d": {"electrons_per_atom": 2.1, "centre_eV": -2.54, "lower_mark_eV": -4.4, "upper_mark_eV": -0.8}, "La 4f": {"electrons_per_atom": 0.2, "centre_eV": -2.02, "lower_mark_eV": -3.8, "upper_mark_eV": -0.5}, "Ni 3d": {"electrons_per_atom": 8.9, "centre_eV": -1.61, "lower_mark_eV": -3.1, "upper_mark_eV": -0.7}, "Pd 4d": {"electrons_per_atom": 9.3, "centre_eV": -3.33, "lower_mark_eV": -4.2, "upper_mark_eV": -1.7}}, "states_at_the_fermi_level_per_eV_per_atom": 0.68, "mean_states_per_eV_per_atom_in_ranges_from_the_fermi_level": {"−1.5 to 0 eV": 1.43, "−0.3 to 0 eV": 0.79, "0 to 0.3 eV": 0.66, "0 to 1.5 eV": 0.78}, "shares_at_the_fermi_level_percent": {"Ni 3d": 38, "La 5d": 25, "Pd 4d": 15, "La 4f": 2, "the rest": 19}, "states_at_the_fermi_level_per_eV_per_atom_of_its_element": {"La 5d": 0.51, "La 4f": 0.047, "Ni 3d": 0.78, "Pd 4d": 0.3}}, "ground_state": {"method": "r²SCAN", "program": "our DFT code", "energy_above_hull_meV_per_atom": 90, "magnetic_order": "antiferromagnetic", "kind_of_order_is_decided_in_this_method": false}, "notes_on_the_results": {"notes": ["Within 1.5 eV of the Fermi level the density of states, per eV and atom and averaged over about 0.1 eV, is highest (2.79) at −1.15 eV. It stays above half of that from −1.73 to −0.83 eV, which reaches beyond those 1.5 eV. Within 1.5 eV of the Fermi level it is lowest (0.33) at −0.50 eV.", "The remaining notes are on the crystal's structure and ground state.", "The magnetic order is undecided, since the lowest states are too close to rank with confidence. DFT often gives a metal weak moments that the real one lacks, so this one's may not be real."]}, "run_times": {"this_property": ["Our DFT code, r²SCAN single point with density of states (12 atoms, 324 k-points, 1,734-point k-mesh for the density of states, spin-polarised): 77 s on 16 vCPUs (AMD EPYC)."]}}